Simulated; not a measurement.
{"material": "Hf0.5Zr0.5O2 with Ge on 3.12% of the cation sites, stress-free", "series": ["Hf0.5Zr0.5O2 with 1 X on cation sites, in a cell of 32 formula units, stress-free: the element X changes", "Fluorite oxides with 1 Ge on cation sites, in a cell of 32 formula units, stress-free: the host changes", "Hf0.5Zr0.5O2 with n Ge on cation sites, in a cell of 32 formula units, stress-free: the number n changes"], "method": "Plane-wave PAW DFT in our DFT code, with static nuclei, in a neutral periodic cell of 32 formula units, Zr16Hf15GeO64. Structures were searched with the learned potential PET-MAD, which also proposed the steps, and relaxed on r²SCAN+rVV10's forces at the k-point (¼, ¼, ¼). Values in r²SCAN, PBEsol and LDA are each relaxed again in that functional, on its own lattice, and HSE06's are single points on the r²SCAN+rVV10 structures. Energies, gaps and charges are taken on four k-points that include Γ, after a search for lower electronic states, which also tries spin in the main method, and in the others if the gap is narrow. A gap is between the last filled and the first empty level there, a defect's included. The smooth cutoff is centred at 570 eV, or 510 eV in HSE06. The cell's edges are free and its angles held. The polar phase's long axis is a, its polar and spacer layers alternate along b, and its polar axis is c. Space groups are those of the pure oxides. The starting state was tested for a plateau by relaxing its atoms further, towards 0.001 eV/Å, and then its cell if they moved, and any fall of over 0.5 meV per formula unit was kept. The reversed states and any minimum on a route weren't tested so. The cations are in one fixed quasi-random arrangement. Coordinations are Hoppe's effective ones, with their weighted bond lengths. The dopants' and vacancies' sites aren't searched again in the reversed state, so it can differ in energy. Uniform reversal is a climbing elastic band on which the rows of anions along c are held in step, as is the ions' net shift along a and b. The atoms are otherwise free. A barrier is its top over the starting state. That top wasn't tested for a second unstable direction, so a lower way may lie beside it. The polarisation is half the charge that a reversal moves along c, by Berry phases. Those phases, and the images' and the reversed state's energies, are at (¼, ¼, ¼). The steepest slope is the field along c at which the band's own path would run downhill throughout. Nothing is relaxed in a field, so it only estimates the intrinsic coercive field. Real films switch by nuclei and moving walls, at lower fields. The free path holds no atoms, and its barrier depends on the cell's size. It was searched with PET-MAD, on which its way between the saddles rests. The other methods have only the saddle that is highest in the main one.", "known_errors": ["The checks against measurements give mean differences, for r²SCAN+rVV10 unless another method is named. Our marks were set beforehand. A value's is in brackets, and changes between compositions or stresses have to be within 50% of their size, with 80% going the right way.", "The polarisation by the tetragonal route, against spontaneous ones inferred from Y-doped HfO2 films: 12% off on 3 values (mark 20%). This met our marks.", "That polarisation, against √3 times the remanent one of (111) HfO2 films with Ce, Y or Zr: 2.1 times as large on 5 values (mark 20%); the changes are 46% off; 2 of 2 go the right way. This missed our marks. A remanent value counts only the part of a film that is polar and switches.", "The steepest slope of a uniform reversal's energy against its polarisation, on the route where it's least, against the coercive fields along c of (111) HfO2 films with Ce, Y or Zr: 7.7 times as large on 5 values (mark 50%). This missed our marks. Films switch by nuclei and moving walls.", "Barriers have no measured values. Other dopants weren't checked, nor the effects of vacancies or strain.", "VASP's r²SCAN+rVV10 differs by 4% on 22 barriers (of 74 meV per formula unit on average).", "In undoped crystals, on 24 barriers (of 106 meV per formula unit on average), the differences from the RPA are 5% for r²SCAN+rVV10, 7% for r²SCAN, 5% for PBEsol, 9% for LDA and 12% for HSE06.", "The free path is searched twice, the second time harder, and the lower sound one is kept. ", "Our DFT code warns that the Berry phases' mesh is coarse, but 2×2×4 k-points changed 15 polarisations by 0.3% at most.", "Another quasi-random arrangement of the dopants changed 48 uniform barriers by 11% on average, and 37 meV per formula unit at most."], "doubts": ["Some of these results are doubtful; see the notes after them."], "starting_state": {"r²SCAN+rVV10": {"a_b_c_A": [5.26, 5.03, 5.058], "volume_per_cation_site_A3": 33.46, "by_element": {"Ge": {"coordination": 5.7, "bond_A": 1.931, "bader_charge_e": 2.51}, "Hf": {"coordination": 6.7, "bond_A": 2.129, "bader_charge_e": 2.73}, "Zr": {"coordination": 6.7, "bond_A": 2.141, "bader_charge_e": 2.69}, "O": {"coordination": 3.3, "bond_A": 2.125, "bader_charge_e": -1.35}}, "mean_anion_shifts_from_fluorite_A": {"tetragonal_along_a": 0.367, "polar_along_c": 0.267, "antipolar_along_c": 0.277}}, "gap_eV": {"r²SCAN+rVV10": 4.4, "HSE06": 5.54}}, "uniform_reversal": {"by the tetragonal structure": {"motion": "The threefold oxygens go back through their fluorite sites, and the same layers end polar.", "barrier_meV_per_formula_unit": {"r²SCAN+rVV10": 37.5, "r²SCAN": 35.7, "PBEsol": 37.7, "LDA": 37.1, "HSE06": 33.5}, "polarisation_uC_per_cm2": {"r²SCAN+rVV10": 49.7, "r²SCAN": 47.5, "PBEsol": 50.5, "LDA": 53.1}, "steepest_slope_as_a_field_there_and_back_MV_per_cm": {"r²SCAN+rVV10": [11.6, 11.1], "r²SCAN": [11.0, 10.1], "PBEsol": [11.4, 10.9], "LDA": [12.2, 11.6]}, "reversed_state's_energy_meV_per_formula_unit": {"r²SCAN+rVV10": -0.2, "r²SCAN": -0.4, "PBEsol": -0.3, "LDA": -0.1}, "r²SCAN+rVV10": {"tetragonal_minimum": "yes", "anions'_mean_travel_against_the_cations_A": 0.533, "effective_charge_of_an_anion_over_that_travel_e": -1.95, "images": {"charge_switched_uC_per_cm2": [0.0, 6.4, 12.8, 19.6, 26.0, 37.1, 50.2, 62.5, 73.1, 79.8, 86.7, 93.0, 99.3], "energy_meV_per_formula_unit": [0.0, 7.1, 22.2, 33.8, 37.5, 29.5, 21.7, 28.5, 35.2, 31.9, 20.4, 6.4, -0.2], "largest_force_left_eV_per_A": 0.03}}, "top": {"r²SCAN+rVV10": {"a_b_c_A": [5.232, 5.063, 5.069], "volume_per_cation_site_A3": 33.57, "by_element": {"Ge": {"coordination": 4.0, "bond_A": 1.806, "bader_charge_e": 2.49}, "Hf": {"coordination": 6.3, "bond_A": 2.12, "bader_charge_e": 2.73}, "Zr": {"coordination": 6.3, "bond_A": 2.133, "bader_charge_e": 2.7}, "O": {"coordination": 3.1, "bond_A": 2.109, "bader_charge_e": -1.35}}, "mean_anion_shifts_from_fluorite_A": {"tetragonal_along_a": 0.317, "polar_along_c": 0.121, "antipolar_along_c": 0.094}}, "gap_eV": {"r²SCAN+rVV10": 4.77, "HSE06": 5.93}}}, "with the layers changing roles": {"motion": "The spacer layers turn polar as the polar ones turn into spacers. Halfway is the Pbcn structure, or the tetragonal one where the antipolar shift vanishes.", "barrier_meV_per_formula_unit": {"r²SCAN+rVV10": 77.2, "r²SCAN": 51.5, "PBEsol": 77.9, "LDA": 122.7, "HSE06": 37.5}, "HSE06_along_the_band": {"about": "The r²SCAN+rVV10 top is image 4, where the start is 0. HSE06 was run on each inner image whose r²SCAN+rVV10 energy over the start is positive and exceeds 80% of HSE06's at that top, and its highest counts as its top. Its own path wasn't relaxed.", "energy_by_image_meV_per_formula_unit": {"2": 25.8, "3": 37.5, "4": 32.1, "5": 17.9, "6": 8.1, "7": 17.6, "8": 31.8, "9": 37.2, "10": 25.5}}, "another_way": "In r²SCAN+rVV10 this band keeps an antipolar shift halfway, as the Pbcn structure does. A second band to the same state, begun by the tetragonal structure, has a barrier of 45.1 meV per formula unit. So this route's other values aren't for the lowest way to that state.", "polarisation_uC_per_cm2": {"r²SCAN+rVV10": 49.7, "r²SCAN": 47.6, "PBEsol": 50.6, "LDA": 53.1}, "steepest_slope_as_a_field_there_and_back_MV_per_cm": {"r²SCAN+rVV10": [14.5, 14.5], "r²SCAN": [11.4, 11.3], "PBEsol": [14.5, 14.4], "LDA": [19.1, 19.1]}, "reversed_state's_energy_meV_per_formula_unit": {"r²SCAN+rVV10": 0.2, "r²SCAN": 0.1, "PBEsol": 0.0, "LDA": 0.2}, "antipolar_shift_near_halfway_A": {"r²SCAN+rVV10": 0.38, "r²SCAN": 0.39, "PBEsol": 0.38, "LDA": 0.35}, "r²SCAN+rVV10": {"anions'_mean_travel_against_the_cations_A": 0.533, "effective_charge_of_an_anion_over_that_travel_e": -1.95, "images": {"charge_switched_uC_per_cm2": [0.0, 10.3, 21.2, 31.1, 39.9, 46.2, 49.9, 53.4, 59.6, 68.4, 78.2, 89.1, 99.4], "energy_meV_per_formula_unit": [0.0, 13.6, 45.2, 69.9, 77.4, 73.9, 71.4, 73.7, 77.2, 69.7, 45.0, 13.7, 0.2], "largest_force_left_eV_per_A": 0.04}}, "top": {"r²SCAN+rVV10": {"a_b_c_A": [5.54, 4.997, 5.135], "volume_per_cation_site_A3": 35.54, "by_element": {"Ge": {"coordination": 5.8, "bond_A": 1.923, "bader_charge_e": 2.55}, "Hf": {"coordination": 5.8, "bond_A": 2.082, "bader_charge_e": 2.74}, "Zr": {"coordination": 5.7, "bond_A": 2.097, "bader_charge_e": 2.7}, "O": {"coordination": 2.9, "bond_A": 2.081, "bader_charge_e": -1.36}}, "mean_anion_shifts_from_fluorite_A": {"tetragonal_along_a": 0.497, "polar_along_c": 0.06, "antipolar_along_c": 0.316}}, "gap_eV": {"r²SCAN+rVV10": 4.71, "HSE06": 5.85}}}, "across the cation planes": {"motion": "The threefold oxygens go on through a plane of cations, by the Pbcm structure. That moves charge the opposite way to the other two routes.", "barrier_meV_per_formula_unit": {"r²SCAN+rVV10": 150.2, "r²SCAN": 165.5, "PBEsol": 152.5, "LDA": 146.7, "HSE06": 185.7}, "polarisation_uC_per_cm2": {"r²SCAN+rVV10": 71.5, "r²SCAN": 73.0, "PBEsol": 71.0, "LDA": 70.4}, "steepest_slope_as_a_field_there_and_back_MV_per_cm": {"r²SCAN+rVV10": [15.6, 15.8], "r²SCAN": [16.7, 16.9], "PBEsol": [15.6, 15.7], "LDA": [15.8, 16.0]}, "reversed_state's_energy_meV_per_formula_unit": {"r²SCAN+rVV10": 0.4, "r²SCAN": 0.3, "PBEsol": 0.1, "LDA": 0.3}, "r²SCAN+rVV10": {"anions'_mean_travel_against_the_cations_A": 0.732, "effective_charge_of_an_anion_over_that_travel_e": -2.04, "images": {"charge_switched_uC_per_cm2": [0.0, 8.0, 19.3, 33.9, 52.1, 71.5, 91.2, 109.3, 123.9, 135.0, 143.1], "energy_meV_per_formula_unit": [0.0, 8.8, 41.9, 84.4, 129.8, 150.2, 129.2, 84.0, 41.4, 9.2, 0.4], "largest_force_left_eV_per_A": 0.03}}, "top": {"r²SCAN+rVV10": {"a_b_c_A": [5.265, 4.979, 4.959], "volume_per_cation_site_A3": 32.5, "by_element": {"Ge": {"coordination": 5.7, "bond_A": 1.947, "bader_charge_e": 2.48}, "Hf": {"coordination": 6.2, "bond_A": 2.113, "bader_charge_e": 2.72}, "Zr": {"coordination": 6.1, "bond_A": 2.127, "bader_charge_e": 2.68}, "O": {"coordination": 3.0, "bond_A": 2.099, "bader_charge_e": -1.34}}, "mean_anion_shifts_from_fluorite_A": {"tetragonal_along_a": 0.368, "polar_along_c": 0.621, "antipolar_along_c": 0.621}}, "gap_eV": {"r²SCAN+rVV10": 4.18, "HSE06": 5.27}}}}, "easiest_uniform_route": {"r²SCAN+rVV10": "by the tetragonal structure", "r²SCAN": "by the tetragonal structure", "PBEsol": "by the tetragonal structure", "LDA": "by the tetragonal structure", "HSE06": "by the tetragonal structure", "note": "r²SCAN+rVV10 counts the second band with the layers changing roles. The other methods have only the first bands."}, "lowest_free_path_found": {"search": "PET-MAD relaxed 14 paths, towards 3 reversed states. The one that was kept, by its r²SCAN+rVV10 top, began as the route by the tetragonal structure, taken as a moving front. It has 2 high summits in PET-MAD, of which r²SCAN+rVV10 refined 1. No path began from the second, lower band with the layers changing roles, which might have led to a lower one.", "barrier_meV_per_formula_unit": {"r²SCAN+rVV10": 32.5, "r²SCAN": 31.3, "PBEsol": 33.0, "LDA": 31.0, "HSE06": 29.3}, "r²SCAN+rVV10": {"barrier_eV_per_cell": 1.04, "barrier_over_the_lowest_uniform_one": 0.87, "rows_of_oxygen_at_the_top": {"under a fifth of the way": 1, "on their way": 7, "over four fifths of the way": 0}}, "top": {"r²SCAN+rVV10": {"a_b_c_A": [5.225, 5.062, 5.072], "volume_per_cation_site_A3": 33.54, "by_element": {"Ge": {"coordination": 4.0, "bond_A": 1.794, "bader_charge_e": 2.49}, "Hf": {"coordination": 6.4, "bond_A": 2.122, "bader_charge_e": 2.73}, "Zr": {"coordination": 6.4, "bond_A": 2.136, "bader_charge_e": 2.7}, "O": {"coordination": 3.1, "bond_A": 2.11, "bader_charge_e": -1.35}}, "mean_anion_shifts_from_fluorite_A": {"tetragonal_along_a": 0.313, "polar_along_c": 0.115, "antipolar_along_c": 0.088}}, "gap_eV": {"r²SCAN+rVV10": 4.74, "HSE06": 5.9}}}, "changes": {"from": "Hf0.5Zr0.5O2, stress-free", "the barrier to uniform reversal by the tetragonal structure, in meV per formula unit": {"r²SCAN+rVV10": -24.7, "r²SCAN": -25.4, "PBEsol": -21.5, "LDA": -19.8, "HSE06": -25.9, "methods_agree_on_the_sign": "yes"}, "the barrier to uniform reversal with the layers changing roles, in meV per formula unit": {"r²SCAN+rVV10": -21.1, "r²SCAN": -18.6, "PBEsol": -19.4, "LDA": -22.0, "HSE06": -16.8, "methods_agree_on_the_sign": "yes"}, "the barrier to uniform reversal across the cation planes, in meV per formula unit": {"r²SCAN+rVV10": 2.0, "r²SCAN": 3.7, "PBEsol": 0.1, "LDA": -1.6, "HSE06": 4.2, "methods_agree_on_the_sign": "too close to tell"}, "the barrier on the lowest free path found, in meV per formula unit": {"methods_agree_on_the_sign": "yes", "note": "The two paths lead to different reversed states, by different routes, which the methods can rank differently."}, "the polarisation that reverses by the tetragonal structure, in μC/cm²": {"r²SCAN+rVV10": -4.1, "r²SCAN": -4.5, "PBEsol": -4.0, "LDA": -3.6, "methods_agree_on_the_sign": "yes"}, "the polarisation that reverses across the cation planes, in μC/cm²": {"r²SCAN+rVV10": 4.2, "r²SCAN": 4.5, "PBEsol": 4.0, "LDA": 3.7, "methods_agree_on_the_sign": "yes"}}, "r²SCAN+rVV10_structure_at_the_top_by_the_tetragonal_structure": {"cell_A": [[10.463, 0.0, 0.0], [0.0, 10.127, 0.0], [0.0, 0.0, 10.137]], "fractional_positions": {"Ge": "0.0031 0.9981 0.0166", "Hf": "0.0083 0.0045 0.5084; 0.9898 0.2453 0.7643; 0.0076 0.5055 0.5096; 0.9918 0.7479 0.2582; 0.2553 0.2461 0.5116; 0.2566 0.7464 0.5085; 0.4946 0.2498 0.2602; 0.4891 0.2516 0.7558; 0.5067 0.5043 0.0069; 0.5093 0.5056 0.5081; 0.4921 0.7452 0.2589; 0.7393 0.0091 0.7559; 0.7505 0.2500 0.0045; 0.7617 0.2460 0.5049; 0.7516 0.7525 0.0114", "Zr": "0.9951 0.2430 0.2555; 0.0021 0.5003 0.0120; 0.9987 0.7537 0.7687; 0.2468 0.0053 0.2613; 0.2400 0.9978 0.7623; 0.2562 0.2471 0.0147; 0.2433 0.5052 0.2614; 0.2379 0.4985 0.7603; 0.2579 0.7434 0.0088; 0.5051 0.0046 0.0079; 0.5063 0.0060 0.5089; 0.4917 0.7465 0.7564; 0.7412 0.0005 0.2580; 0.7447 0.5027 0.2580; 0.7471 0.5055 0.7595; 0.7613 0.7486 0.5123", "O": "0.1523 0.1449 0.1518; 0.1058 0.1367 0.3950; 0.1450 0.1403 0.6494; 0.0854 0.1050 0.9016; 0.0906 0.3924 0.1554; 0.1653 0.3923 0.4096; 0.0816 0.3919 0.6562; 0.1510 0.3644 0.8948; 0.1439 0.6418 0.1429; 0.1044 0.6364 0.3894; 0.1479 0.6374 0.6402; 0.1026 0.6169 0.8880; 0.0811 0.9010 0.1436; 0.1617 0.8882 0.4021; 0.0863 0.8927 0.6522; 0.1600 0.8598 0.8862; 0.4001 0.1172 0.1413; 0.3550 0.1195 0.3898; 0.3944 0.1176 0.6388; 0.3448 0.1148 0.8916; 0.3406 0.3632 0.1569; 0.4141 0.3623 0.4074; 0.3349 0.3599 0.6561; 0.4083 0.3624 0.9053; 0.3967 0.6155 0.1385; 0.3559 0.6190 0.3879; 0.3958 0.6159 0.6356; 0.3537 0.6126 0.8884; 0.3355 0.8604 0.1561; 0.4128 0.8626 0.4041; 0.3373 0.8618 0.6528; 0.4110 0.8616 0.9049; 0.6494 0.1323 0.1344; 0.6058 0.1355 0.3849; 0.6444 0.1392 0.6337; 0.5949 0.1388 0.8860; 0.5899 0.3870 0.1524; 0.6640 0.3903 0.4064; 0.5842 0.3948 0.6578; 0.6581 0.3950 0.9057; 0.6454 0.6321 0.1365; 0.6056 0.6353 0.3863; 0.6471 0.6357 0.6375; 0.6021 0.6395 0.8901; 0.5864 0.8860 0.1540; 0.6642 0.8924 0.4099; 0.5866 0.8932 0.6580; 0.6651 0.8975 0.9078; 0.9037 0.1048 0.1174; 0.8570 0.1199 0.3750; 0.8956 0.1175 0.6283; 0.8388 0.1394 0.8677; 0.8398 0.3526 0.1568; 0.9153 0.3614 0.4066; 0.8350 0.3580 0.6572; 0.9029 0.3728 0.9019; 0.8954 0.6129 0.1382; 0.8568 0.6193 0.3855; 0.8996 0.6183 0.6379; 0.8521 0.6342 0.8853; 0.8315 0.8479 0.1696; 0.9151 0.8624 0.4095; 0.8378 0.8605 0.6665; 0.9157 0.8795 0.9223"}}, "notes_on_the_results": {"doubts": ["In LDA the band with the layers changing roles turns sharply at its highest image, which thus wasn't climbing when the band ended. So that barrier is only that image's height, and may be no saddle's."]}, "run_times": ["tighter r²SCAN+rVV10 relaxations of the phases in our DFT code, 5 runs (96 atoms): 51 to 119 s each on 8 vCPUs (AMD EPYC, Intel Xeon).", "one route's r²SCAN+rVV10 relaxations and elastic bands in our DFT code, with starts and steps from PET-MAD, 3 runs (96 atoms): 793 to 1,386 s each on 4 vCPUs (AMD EPYC).", "a search for paths with PET-MAD, and its r²SCAN+rVV10 saddles in our DFT code (96 atoms): 768 s on 8 vCPUs (AMD EPYC).", "a search for paths with PET-MAD, and its r²SCAN+rVV10 saddles in our DFT code (96 atoms): 1,387 s on 16 vCPUs (AMD EPYC).", "r²SCAN+rVV10 single points in our DFT code, with a search for lower electronic states and Bader charges (96 atoms): 1,156 s on 8 vCPUs (AMD EPYC).", "the phases, bands and saddle relaxed again in r²SCAN, in our DFT code, with steps from PET-MAD (96 atoms): 2,188 s on 4 vCPUs (AMD EPYC).", "tighter r²SCAN relaxations of the phases in our DFT code (96 atoms): 240 s on 8 vCPUs (AMD EPYC).", "r²SCAN single points in our DFT code, with a search for lower electronic states (96 atoms): 545 s on 8 vCPUs (AMD EPYC).", "the phases, bands and saddle relaxed again in PBEsol, in our DFT code, with steps from PET-MAD (96 atoms): 1,229 s on 4 vCPUs (AMD EPYC).", "tighter PBEsol relaxations of the phases in our DFT code (96 atoms): 390 s on 8 vCPUs (Intel Xeon).", "PBEsol single points in our DFT code, with a search for lower electronic states (96 atoms): 134 s on 8 vCPUs (AMD EPYC).", "the phases, bands and saddle relaxed again in LDA, in our DFT code, with steps from PET-MAD (96 atoms): 1,910 s on 4 vCPUs (AMD EPYC).", "tighter LDA relaxations of the phases in our DFT code (96 atoms): 126 s on 8 vCPUs (AMD EPYC).", "LDA single points in our DFT code, with a search for lower electronic states (96 atoms): 107 s on 8 vCPUs (AMD EPYC).", "HSE06 single points in our DFT code, with a search for lower electronic states (96 atoms): 70 s on one H200.", "r²SCAN+rVV10 single points in our DFT code, with a search for lower electronic states and Berry phases (96 atoms): 1,513 s on 8 vCPUs (AMD EPYC).", "r²SCAN single points in our DFT code, with a search for lower electronic states and Berry phases (96 atoms): 1,345 s on 8 vCPUs (AMD EPYC).", "PBEsol single points in our DFT code, with a search for lower electronic states and Berry phases (96 atoms): 366 s on 8 vCPUs (AMD EPYC).", "LDA single points in our DFT code, with a search for lower electronic states and Berry phases (96 atoms): 375 s on 8 vCPUs (AMD EPYC).", "one route's r²SCAN+rVV10 relaxations and elastic bands in our DFT code, with starts and steps from PET-MAD (96 atoms): 485 s on 8 vCPUs (AMD EPYC).", "r²SCAN+rVV10 single points in our DFT code, with a search for lower electronic states (96 atoms): 117 s on 16 vCPUs (Intel Xeon).", "HSE06 single points in our DFT code, with a search for lower electronic states (96 atoms): 81 s on one H100."]}